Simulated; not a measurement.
{"formula": "ZnGa3Sn", "space_group": "P2_1/m", "property": "orbital make-up of the electronic states", "method": {"name": "r²SCAN, with Löwdin's projections of the states", "program": "our DFT code", "known_error": "In our tests on 61 crystals, our DFT code and VASP agreed within 0.05 eV on a centre and 1 point on a share nine times in ten, but another choice of orbitals often changes a share by 10 to 60% of itself, and typically moves a centre by 0.1 eV, or by 0.3 for an early metal's d and 0.7 for a metal's p."}, "notes": ["Our DFT code projects the states on free atoms' orbitals, made orthogonal by Löwdin's method, and our own script averages over energy, so counts and shares are approximate.", "A shell's centre is the mean energy of the middle 80% of its filled states, over all its element's atoms, and its marks are the means around their 10% and 90% points. Its count includes its share of the bonds, so a formally empty shell has one too.", "In our tests against measurement (in arXiv:1505.05245 and arXiv:2007.11150), r²SCAN put the d states of Zn and Cd 1.6 to 3.2 eV too high.", "Energies are from the Fermi level, and states are counted down to −17 eV. A shell may have gaps between its marks, so its centre is a mean and needn't be a level. Weight in a distant band can pull a mark far out, and the centre too.", "Densities of states are of both spins, and are converged to about 5%, except beside narrow peaks and in dips. Those at the Fermi level are averaged over about 0.1 eV, so beside a steep edge they take in its tail.", "The rest of the states lies in shells that aren't named, such as most elements' outer s, or in no orbital, as between the atoms. Most metals' empty p shells aren't projected on, so their neighbours' counts and shares take in part of that weight.", "These states are calculated without spin–orbit coupling, which would split Sn 5p.", "The remaining notes are on the crystal's structure and ground state.", "r²SCAN puts grey tin, the reference for Sn, about 0.1 eV per atom too far below white tin, the metal (against the real difference in Mehl et al., arXiv:2010.07168). So a metal's formation energy can be about 0.1 eV too high for each Sn atom, as our fit to measured intermetallics also finds, with a wide scatter. That changes its energy above the hull only where elemental Sn is a competing phase."], "caution": "The crystal's structure or ground state is in some doubt; see the notes after the results.", "values": {"filled_shells": {"Zn 3d": {"electrons_per_atom": 9.9, "centre_eV": -7.84, "lower_mark_eV": -8.3, "upper_mark_eV": -7.4}, "Ga 4s": {"electrons_per_atom": 1.3, "centre_eV": -5.95, "lower_mark_eV": -9.8, "upper_mark_eV": -1.7}, "Ga 4p": {"electrons_per_atom": 2.1, "centre_eV": -3.7, "lower_mark_eV": -8.8, "upper_mark_eV": -0.6}, "Sn 5s": {"electrons_per_atom": 1.3, "centre_eV": -7.12, "lower_mark_eV": -10.4, "upper_mark_eV": -2.4}, "Sn 5p": {"electrons_per_atom": 2.5, "centre_eV": -3.45, "lower_mark_eV": -8.2, "upper_mark_eV": -0.7}}, "states_at_the_fermi_level_per_eV_per_atom": 0.33, "mean_states_per_eV_per_atom_in_ranges_from_the_fermi_level": {"−1.5 to 0 eV": 0.38, "−0.3 to 0 eV": 0.35, "0 to 0.3 eV": 0.33, "0 to 1.5 eV": 0.35}, "shares_at_the_fermi_level_percent": {"Ga 4p": 56, "Sn 5p": 19, "Ga 4s": 14, "Sn 5s": 4, "Zn 3d": 1, "the rest": 8}, "states_at_the_fermi_level_per_eV_per_atom_of_its_element": {"Zn 3d": 0.011, "Ga 4s": 0.077, "Ga 4p": 0.31, "Sn 5s": 0.06, "Sn 5p": 0.31}}, "structure": {"cell": {"a": 6.653, "b": 5.373, "c": 6.428, "beta": 119.72}, "sites": [["Zn", "2a", 0, 0, 0], ["Ga", "2e", 0.2455, 0.25, 0.4516], ["Ga", "2e", 0.2982, 0.25, 0.9072], ["Ga", "2e", 0.6839, 0.25, 0.6409], ["Sn", "2e", 0.7614, 0.25, 0.258]], "relaxed_in": "r²SCAN", "starting_structure": "a calculated one from the Alexandria database"}, "ground_state": {"method": "r²SCAN", "program": "our DFT code", "energy_above_hull_meV_per_atom": 103, "magnetic_order": "none"}, "notes_on_the_results": {"notes": ["Within 1.5 eV of the Fermi level the density of states, per eV and atom and averaged over about 0.1 eV, is highest (0.43) at −1.45 eV. Within 1.5 eV of the Fermi level it is lowest (0.33) at +0.05 eV.", "The remaining notes are on the crystal's structure and ground state.", "The crystal's relaxation moved far from the starting structure."]}, "run_times": {"this_property": ["Our DFT code, r²SCAN single point with density of states (10 atoms, 294 k-points, 12×12×12 k-mesh for the density of states): 41 s on 16 vCPUs (AMD EPYC)."]}}